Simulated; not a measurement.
{"formula": "NaCuHfS3", "space_group": "Cmcm", "property": "spin–orbit splittings at the band edges", "method": {"name": "r²SCAN with spin–orbit coupling", "program": "dft", "known_error": "In our tests on 11 semiconductors with no atom heavier than tellurium, r²SCAN's split-off energies were typically 5% under the measured ones (in Carrier and Wei, arXiv:cond-mat/0403409), while its gaps are usually too narrow, and its spin splittings have had only one test against measurement (Sakano et al., arXiv:1205.3005)."}, "notes": ["The bands, and so the gap, were made self-consistent with spin–orbit coupling, with no atom moved.", "The crystal has an inversion, which with time reversal keeps every level twofold, so no band's spins are split.", "Coordinates of k are in the reciprocal axes of the conventional cell.", "The remaining notes are on the crystal's structure and ground state.", "r²SCAN puts Cu's and Ag's filled d levels too high, so such a compound's gap is typically 0.6 to 1.1 eV too narrow, and can close."], "caution": "The crystal's structure or ground state is in some doubt; see the notes after the results.", "structure": {"cell": {"a": 3.677, "b": 12.966, "c": 9.718}, "sites": [["Na", "4c", 0, 0.2509, 0.25], ["Cu", "4c", 0, 0.5324, 0.25], ["Hf", "4a", 0, 0, 0], ["S", "4c", 0, 0.9243, 0.25], ["S", "8f", 0, 0.3696, 0.5571]], "relaxed_in": "r²SCAN", "starting_structure": "a calculated one from the Open Quantum Materials Database"}, "values": {"r²SCAN_gap_without_the_coupling_eV": 0.94, "r²SCAN_gap_with_the_coupling_eV": 0.94, "valence_top_at": "Γ", "conduction_bottom_at": "zone-boundary point k = (0, 1, 0)", "valence_spin_splitting_meV": 0, "valence_spin_splitting_coefficient_α_eV_Å": 0, "conduction_spin_splitting_meV": 0, "conduction_spin_splitting_coefficient_α_eV_Å": 0}, "measured": ["Measured on NaHfCuS3 (Pnma): band gap 1.5 eV (powder, diffuse reflectance)."], "ground_state": {"method": "r²SCAN", "program": "dft", "energy_above_hull_meV_per_atom": 7, "magnetic_order": "none"}, "notes_on_the_results": {"notes": ["Without the coupling, neither edge is a threefold level that lies clear of the other bands, so no split-off energy is given.", "The remaining notes are on the crystal's structure and ground state.", "The crystal lies 7 meV per atom above another structure of this formula, one built by analogy with a form of NaCuHfSe₃, in space group Pnma."]}, "run_times": {"this_property": ["r²SCAN+SOC single point with band energies (12 atoms, 80 k-points, with a search for the band edges over many further k-points): 10 s on 16 vCPUs (AMD EPYC)."]}}